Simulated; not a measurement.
{"formula": "HfZrIr2Sb2", "space_group": "Pm", "property": "band gap under pressure", "method": {"name": "r²SCAN, from cells of slightly less and more volume with the shape and atoms relaxed, at 0 K", "program": "dft", "known_error": "In our tests of r²SCAN on nine mostly stiff crystals without moments, the gap's dE/d ln V was on average 1.0 eV from the measured one and its dE/dP 7 meV per GPa, though a soft crystal's error per GPa can be many times that."}, "notes": ["The slopes leave out spin–orbit coupling, which can change them.", "The remaining notes are on the crystal's structure and ground state.", "The gap in r²SCAN is typically 20 to 30% too narrow, by our tests.", "With spin–orbit coupling a gap in r²SCAN is usually too narrow, so it needn't be nearer the real one than the gap without."], "caution": "Some of these results are doubtful; see the notes after them.", "structure": {"cell": {"a": 8.931, "b": 4.465, "c": 13.396, "beta": 109.47}, "sites": [["Hf", "1a", 0, 0, 0], ["Hf", "1a", 0.2498, 0, 0.5004], ["Hf", "1a", 0.4998, 0, 0], ["Hf", "1b", 0.1252, 0.5, 0.7504], ["Zr", "1a", 0.7504, 0, 0.5006], ["Zr", "1b", 0.3748, 0.5, 0.2501], ["Zr", "1b", 0.6252, 0.5, 0.7506], ["Zr", "1b", 0.8751, 0.5, 0.2501], ["Ir", "1a", 0.1876, 0, 0.8752], ["Ir", "1a", 0.4365, 0, 0.3758], ["Ir", "1a", 0.688, 0, 0.8764], ["Ir", "1a", 0.939, 0, 0.3758], ["Ir", "1b", 0.062, 0.5, 0.1239], ["Ir", "1b", 0.3111, 0.5, 0.625], ["Ir", "1b", 0.5617, 0.5, 0.124], ["Ir", "1b", 0.8143, 0.5, 0.6262], ["Sb", "1a", 0.1249, 0, 0.2499], ["Sb", "1a", 0.3745, 0, 0.7503], ["Sb", "1a", 0.6247, 0, 0.2499], ["Sb", "1a", 0.876, 0, 0.7509], ["Sb", "1b", 0.0008, 0.5, 0.5006], ["Sb", "1b", 0.2498, 0.5, 0.9996], ["Sb", "1b", 0.4996, 0.5, 0.5007], ["Sb", "1b", 0.75, 0.5, 0.0002]], "relaxed_in": "r²SCAN", "starting_structure": "a calculated one from the Open Quantum Materials Database"}, "values": {"gap_slope_with_pressure_meV_per_GPa": null, "gap_slope_with_log_volume_eV": null, "least_direct_gap_slope_with_log_volume_eV": null, "hydrostatic_bulk_modulus_GPa": 166}, "ground_state": {"method": "r²SCAN", "program": "dft", "energy_above_hull_meV_per_atom": 0, "band_gap_eV": 1.66, "band_gap_with_spin_orbit_eV": 1.51, "magnetic_order": "none"}, "notes_on_the_results": {"notes": ["With 2% less and more volume (steps of 0.02 in ln V), and the shape and atoms relaxed, the pressure changes by +3.46 and −3.16 GPa, which is a bulk modulus of 166 GPa. Each 1% of volume changes a by 0.33%, b by 0.33% and c by 0.34%, and the angles too.", "The r²SCAN gap changes by +37 meV when squeezed and by −184 meV when stretched. Those make no single slope. The squeezed side alone gives a dE/d ln V of −1.83 eV and the stretched side −9.20, and neither counts as a result.", "The least direct gap changes by +75 meV when squeezed and by −184 meV when stretched. Those make no single slope. The squeezed side alone gives a dE/d ln V of −3.75 eV and the stretched side −9.20, and neither counts as a result.", "The remaining notes are on the crystal's structure and ground state.", "The ground state's band edges weren't searched for again with spin–orbit coupling, so its gap with that may be too wide."]}, "run_times": {"this_property": ["r²SCAN relaxation in a fixed cell, 7 runs (24 atoms, 72 k-points): from 38 s (1 step) to 2.1 min (4 steps) on 16 vCPUs (Intel Xeon), summing to 9.2 min.", "r²SCAN single point with band energies, 3 runs (24 atoms, 18 k-points, bands at 30 k-points): 28 s each on 16 vCPUs (Intel Xeon), summing to 84 s.", "Together these used 2.8 vCPU-hours."]}}